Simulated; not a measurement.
{"formula": "Ti4TaRu", "space_group": "C2/m", "property": "Mössbauer parameters", "of": {"nucleus": "99Ru"}, "method": {"name": "r²SCAN", "program": "dft", "known_error": "In our tests its isomer shifts missed 11 measured ones by 0.06 mm/s on average, of a range of 1.9."}, "notes": ["The parameters are for atoms at rest. Velocities are for the γ ray of 89.4 keV. The coupling is eQVzz, for the excited level's tabulated quadrupole moment Q of +231 mb (Stone, IAEA, INDC(NDS)-0833, 2021).", "The hyperfine field rests on the calculated magnetic order, leaves out its orbital and dipolar parts, which can be as large, and isn't given as a value. In our tests on two oxides, with parallel spins, it was 0.9 and 2.9 times the measured one.", "The isomer shift is against Ru metal, from the density at the nucleus by a straight line that is fitted to the measured shifts of 11 sites. Four of those are complex ions, which we calculated in salts of our own choice. We haven't compared this nucleus's calculated couplings with measured ones.", "Spin–orbit coupling is left out, which can move the gradients at and beside Ta. In our tests it moved some heavy elements' by next to nothing, and Bi's in Bi₂Se₃ by over half.", "The gradients are those of the magnetic state, whose order, uneven filling of the orbitals or slight distortion can give a site a gradient or an asymmetry that the structure's symmetry forbids."], "caution": "The crystal's structure or ground state is in some doubt; see the notes after the results.", "structure": {"cell": {"a": 9.523, "b": 4.512, "c": 5.517, "beta": 124.41}, "sites": [["Ti", "4i", 0.3078, 0, 0.6636], ["Ti", "4i", 0.3448, 0, 0.1859], ["Ta", "2a", 0, 0, 0], ["Ru", "2c", 0, 0, 0.5]], "relaxed_in": "r²SCAN", "starting_structure": "a calculated one from the Alexandria database"}, "values": {"sites": {"Ru": {"isomer_shift_mm_per_s": 0.17, "quadrupole_coupling_mm_per_s": 0.43, "Vzz_1e21_V_per_m2": 5.58, "asymmetry": 0.27, "Vzz_axis": "towards a neighbouring Ti", "contact_hyperfine_field_T": null}}}, "ground_state": {"method": "r²SCAN", "program": "dft", "energy_above_hull_meV_per_atom": 32, "magnetic_order": "antiferromagnetic", "kind_of_order_is_decided_in_this_method": false}, "notes_on_the_results": {"notes": ["At Ru the calculation gives a contact hyperfine field of zero.", "By Löwdin's projections, Ru's d orbitals hold 7.43 electrons, and dxy + dx²−y² − (dxz + dyz)/2 − dz² is −0.01, with z along the axis of Vzz. These counts move charge from anions to cations, so they compare only between sites with like neighbours, and to about 0.03 electron. A positive imbalance makes Vzz more positive, but uneven p orbitals, which aren't counted, often outweigh it.", "The remaining notes are on the crystal's structure and ground state.", "The magnetic order is undecided, since the lowest states are too close to rank with confidence. DFT often gives a metal weak moments that the real one lacks, so this one's may not be real."]}, "run_times": {"this_property": ["r²SCAN single point with electric field gradients, 2 runs (6 atoms, spin-polarised): 2.7 min (1,944 k-points) and 4.9 min (3,888 k-points) on 16 vCPUs.", "r²SCAN single point (6 atoms, 972 k-points, spin-polarised): 89 s on 16 vCPUs (AMD EPYC).", "Together these used 2.4 vCPU-hours."]}}